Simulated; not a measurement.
{"formula": "Y2CoIr3P4", "space_group": "P-4m2", "property": "altermagnetism and spin splitting", "method": {"name": "r²SCAN", "program": "dft", "known_error": "Its classing of a given order agreed with a second analysis for all 137 antiferromagnets in our tests, so it is as sure as the calculated order and structure."}, "notes": ["In the calculated order, spins are opposed in all of the Co–Co pairs at 4.12 Å and in none at 5.83 Å. The real crystal's pattern can be another.", "The values leave out spin–orbit coupling.", "The remaining notes are on the crystal's structure and ground state.", "r²SCAN puts the magnetic metals Cr, Fe and Co too low in energy beside many of their compounds, so one that has been made can seem unstable, most of all where that element is among its competing phases.", "r²SCAN can give a metal moments that are too large, or that the real one lacks, and can choose the wrong order."], "structure": {"cell": {"a": 4.119, "c": 9.311}, "sites": [["Y", "2g", 0, 0.5, 0.2554], ["Co", "1a", 0, 0, 0], ["Ir", "1b", 0.5, 0.5, 0], ["Ir", "2g", 0, 0.5, 0.6156], ["P", "1c", 0.5, 0.5, 0.5], ["P", "1d", 0, 0, 0.5], ["P", "2g", 0, 0.5, 0.87]], "relaxed_in": "r²SCAN", "starting_structure": "a calculated one from the Alexandria database"}, "values": {"is_altermagnet": false, "largest_spin_moment_within_a_sphere_μB": 1.22}, "ground_state": {"method": "r²SCAN", "program": "dft", "energy_above_hull_meV_per_atom": 75, "magnetic_order": "antiferromagnetic"}, "notes_on_the_results": {"notes": ["It isn't an altermagnet, since a translation takes one spin's atoms to the other's, which makes the two spins' bands the same at every k-point. None of the orders that were searched is one."]}}